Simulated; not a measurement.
{"formula": "Fe5Pt", "space_group": "Cmmm", "property": "Bader charges", "method": {"name": "r²SCAN, with Bader's analysis of the density", "program": "our DFT code", "known_error": "In our tests on over 100 crystals, our DFT code's and VASP's mean charges of an element differed by 0.01 e in the median, and by about 0.3 e at most, in perchlorates, where our DFT code's match a calculation with all the electrons."}, "notes": ["Sites are numbered by element in the order of the structure's list, and are given only where an element's atoms differ by 0.05 e or more.", "A Bader charge is not an oxidation state: in a salt it's usually smaller, and in an alloy it also counts how the atoms share the space.", "Our own script averages the atoms' charges, and gives any maximum of the density on a bond between two like atoms of a non-metal or metalloid to those atoms.", "Electrons between the atoms, as in an electride, count as an atom's unless the density has a maximum there.", "The values leave out spin–orbit coupling.", "The remaining notes are on the crystal's structure and ground state.", "r²SCAN puts the magnetic metals Cr, Fe and Co too low in energy beside many of their compounds, so one that has been made can seem unstable, most of all where that element is among its competing phases.", "r²SCAN can give a metal moments that are too large, or that the real one lacks, and can choose the wrong order."], "caution": "The crystal's structure or ground state is in some doubt; see the notes after the results.", "structure": {"cell": {"a": 2.899, "b": 12.449, "c": 4.186}, "sites": [["Fe", "2a", 0, 0, 0], ["Fe", "4i", 0, 0.3319, 0], ["Fe", "4j", 0, 0.1719, 0.5], ["Pt", "2c", 0.5, 0, 0.5]], "relaxed_in": "r²SCAN", "starting_structure": "a calculated one from the Alexandria database"}, "values": {"mean_charges_e": {"Fe": 0.22, "Pt": -1.11}, "charges_of_unlike_sites_e": {"Fe1": 0.47, "Fe2": 0.11, "Fe3": 0.21}, "mean_basin_volumes_Å3": {"Fe": 11.4, "Pt": 18.4}}, "ground_state": {"method": "r²SCAN", "program": "our DFT code", "energy_above_hull_meV_per_atom": 27, "magnetic_order": "ferromagnetic"}, "notes_on_the_results": {"notes": ["The remaining notes are on the crystal's structure and ground state.", "The crystal lies 27 meV per atom above another structure of this formula, one from Alexandria in space group Cmmm too but with its atoms arranged differently."]}, "run_times": {"this_property": ["Our DFT code, r²SCAN single point with Bader charges (6 atoms, 1,120 k-points, spin-polarised): 85 s on 4 vCPUs (AMD EPYC)."]}}